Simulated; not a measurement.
{"formula": "BaBPO5", "space_group": "P3_121", "property": "phonon spectrum", "method": {"name": "harmonic phonons by finite displacements in r²SCAN", "program": "The DFT code for the forces and phonopy 4.13 for the interpolation, with our own scripts for the force constants and sums", "known_error": "In our tests of r²SCAN on insulators without moments, the highest optical frequency at Γ, without any longitudinal shift, was typically 1.3% from the measured one (91 crystals) and the entropy at 298 K 1.2% (62), with nine in ten within about 6 and 4%, but one soft polar mode was 30% too low."}, "notes": ["The force constants are from frozen waves at 4 distinct wavevectors, on a superlattice that is at least 13 Å across.", "The LO–TO splitting is from Born charges and ε∞ found by perturbation theory with r²SCAN.", "The optical frequencies at Γ are without the shift of the longitudinal modes.", "The sums over the modes are given whether or not the crystal survives to each temperature, and leave out anharmonicity and thermal expansion.", "An instability between the calculated wavevectors could be missed, as could a weak one to a uniform strain.", "The Debye temperature is that of a Debye spectrum with the same mean frequency, and can lie far from the usual one, which rests on the sound waves.", "The dispersion's lines are in the reciprocal axes of the conventional cell, and run from Γ up to the wave that doubles the primitive cell. A point with * is interpolated, which is least sure for the lowest branches, and can make a real mode imaginary. At ζ = 0 the longitudinal modes have their shift for that direction.", "The remaining notes are on the crystal's structure and ground state.", "The gap in r²SCAN is typically 20 to 30% too narrow, by our tests."], "values": {"has_imaginary_modes": false, "highest_frequency_cm-1": 1249, "optical_frequencies_at_gamma_cm-1": [85, 85, 88, 91, 95, 95, 100, 116, 116, 126, 129, 129, 147, 156, 175, 175, 220, 228, 228, 260, 260, 268, 282, 282, 346, 356, 367, 367, 394, 394, 416, 462, 462, 512, 512, 512, 526, 539, 539, 543, 567, 567, 610, 649, 649, 670, 748, 748, 810, 858, 858, 874, 889, 889, 934, 934, 938, 975, 1018, 1018, 1035, 1093, 1093, 1100, 1159, 1159, 1191, 1193, 1193], "highest_longitudinal_frequency_at_gamma_cm-1": 1249, "frequencies_at_zone_boundary_cm-1": {"M": [50, 68, 69, 75, 78, 91, 99, 105, 107, 109, 119, 121, 126, 127, 135, 151, 158, 170, 182, 217, 221, 229, 256, 256, 281, 282, 282, 343, 357, 357, 363, 388, 394, 428, 456, 461, 508, 513, 515, 539, 540, 542, 545, 563, 567, 604, 653, 653, 670, 749, 753, 810, 863, 866, 872, 888, 890, 940, 949, 974, 978, 1022, 1039, 1044, 1084, 1095, 1120, 1162, 1168, 1182, 1202, 1205], "A": [55, 68, 68, 69, 91, 91, 104, 104, 107, 110, 123, 123, 128, 128, 142, 160, 169, 169, 219, 233, 233, 249, 253, 253, 296, 296, 298, 338, 338, 369, 376, 376, 406, 406, 417, 423, 511, 516, 516, 539, 539, 553, 572, 572, 589, 628, 628, 639, 664, 664, 804, 832, 832, 867, 891, 891, 909, 916, 944, 944, 985, 985, 1072, 1088, 1088, 1101, 1113, 1143, 1143, 1179, 1232, 1232], "L": [69, 77, 79, 85, 85, 95, 96, 103, 112, 112, 114, 129, 129, 144, 147, 152, 168, 182, 223, 225, 226, 239, 251, 261, 296, 298, 299, 340, 343, 359, 375, 376, 400, 402, 420, 421, 507, 517, 519, 541, 544, 549, 570, 571, 586, 617, 623, 641, 663, 664, 813, 833, 836, 866, 882, 884, 917, 928, 940, 953, 978, 986, 1071, 1076, 1086, 1105, 1117, 1146, 1153, 1185, 1211, 1220]}, "dispersion_cm-1": {"(ζ, 0, 0)": {"ζ = 0": [0, 0, 0, 85, 85, 88, 91, 95, 95, 100, 116, 117, 126, 129, 147, 156, 162, 175, 189, 220, 228, 228, 260, 260, 268, 282, 282, 346, 356, 367, 367, 394, 397, 416, 462, 463, 511, 512, 523, 526, 539, 540, 543, 567, 567, 610, 649, 655, 670, 748, 755, 810, 858, 864, 874, 889, 894, 934, 938, 975, 996, 1018, 1035, 1057, 1093, 1100, 1103, 1159, 1163, 1191, 1193, 1214], "ζ = 1/4*": [36, 41, 70, 79, 83, 87, 94, 98, 99, 108, 118, 121, 126, 128, 146, 151, 165, 170, 178, 219, 225, 229, 257, 258, 274, 281, 282, 345, 356, 363, 365, 392, 394, 422, 460, 461, 511, 513, 514, 536, 539, 540, 544, 566, 567, 607, 651, 655, 670, 748, 754, 810, 862, 864, 873, 888, 892, 939, 941, 975, 988, 1020, 1036, 1051, 1089, 1095, 1114, 1161, 1164, 1186, 1197, 1211], "ζ = 1/2": [50, 68, 69, 75, 78, 91, 99, 105, 107, 109, 119, 121, 126, 127, 135, 151, 158, 170, 182, 217, 221, 229, 256, 256, 281, 282, 282, 343, 357, 357, 363, 388, 394, 428, 456, 461, 508, 513, 515, 539, 540, 542, 545, 563, 567, 604, 653, 653, 670, 749, 753, 810, 863, 866, 872, 888, 890, 940, 949, 974, 978, 1022, 1039, 1044, 1084, 1095, 1120, 1162, 1168, 1182, 1202, 1205]}, "(ζ, ζ, 0)": {"ζ = 0": [0, 0, 0, 85, 85, 88, 91, 95, 95, 100, 116, 117, 126, 129, 147, 156, 162, 175, 189, 220, 228, 228, 260, 260, 268, 282, 282, 346, 356, 367, 367, 394, 397, 416, 462, 463, 511, 512, 523, 526, 539, 540, 543, 567, 567, 610, 649, 655, 670, 748, 755, 810, 858, 864, 874, 889, 894, 934, 938, 975, 996, 1018, 1035, 1057, 1093, 1100, 1103, 1159, 1163, 1191, 1193, 1214], "ζ = 1/3*": [40, 68, 68, 71, 84, 84, 99, 99, 99, 110, 120, 120, 127, 133, 133, 152, 165, 165, 184, 218, 224, 224, 258, 258, 283, 283, 283, 343, 359, 359, 359, 390, 390, 430, 458, 458, 509, 509, 514, 540, 540, 544, 544, 564, 564, 603, 653, 653, 671, 751, 751, 809, 865, 865, 872, 889, 889, 941, 963, 963, 975, 1031, 1031, 1039, 1089, 1089, 1128, 1164, 1164, 1180, 1204, 1204], "ζ = 1/2": [50, 68, 69, 75, 78, 91, 99, 105, 107, 109, 119, 121, 126, 127, 135, 151, 158, 170, 182, 217, 221, 229, 256, 256, 281, 282, 282, 343, 357, 357, 363, 388, 394, 428, 456, 461, 508, 513, 515, 539, 540, 542, 545, 563, 567, 604, 653, 653, 670, 749, 753, 810, 863, 866, 872, 888, 890, 940, 949, 974, 978, 1022, 1039, 1044, 1084, 1095, 1120, 1162, 1168, 1182, 1202, 1205]}, "(0, 0, ζ)": {"ζ = 0": [0, 0, 0, 85, 85, 88, 91, 95, 95, 100, 116, 116, 127, 129, 129, 156, 175, 175, 191, 220, 228, 228, 260, 260, 268, 282, 282, 354, 356, 367, 367, 394, 394, 416, 462, 462, 511, 511, 514, 526, 539, 539, 567, 567, 570, 611, 649, 649, 670, 748, 748, 818, 858, 858, 889, 889, 903, 934, 934, 938, 1018, 1018, 1035, 1050, 1093, 1093, 1100, 1159, 1159, 1193, 1193, 1249], "ζ = 1/4*": [33, 36, 74, 79, 85, 88, 95, 99, 100, 101, 112, 114, 135, 136, 153, 165, 166, 176, 204, 223, 228, 233, 251, 259, 271, 285, 293, 343, 359, 363, 369, 389, 402, 408, 441, 445, 511, 513, 518, 528, 547, 548, 551, 582, 583, 601, 642, 657, 669, 687, 790, 822, 845, 866, 888, 898, 898, 925, 938, 943, 994, 1003, 1051, 1076, 1092, 1093, 1113, 1140, 1160, 1181, 1213, 1244], "ζ = 1/2": [55, 68, 68, 69, 91, 91, 104, 104, 107, 110, 123, 123, 128, 128, 142, 160, 169, 169, 219, 233, 233, 249, 253, 253, 296, 296, 298, 338, 338, 369, 376, 376, 406, 406, 417, 423, 511, 516, 516, 539, 539, 553, 572, 572, 589, 628, 628, 639, 664, 664, 804, 832, 832, 867, 891, 891, 909, 916, 944, 944, 985, 985, 1072, 1088, 1088, 1101, 1113, 1143, 1143, 1179, 1232, 1232]}}, "density_of_states": {"bin_width_cm-1": 100, "percent_of_modes": [11, 15, 12, 8, 5, 13, 6, 1, 8, 7, 6, 6, 3]}, "mean_frequency_cm-1": 528, "mean_frequency_by_element_cm-1": {"Ba": 102, "B": 823, "P": 646, "O": 531}, "debye_temperature_of_the_mean_frequency_K": 1014, "widest_gap_cm-1": 44, "branch_groups": [{"branches": 27, "range_cm-1": [0, 302], "kinetic_energy_percent": {"O": 55, "Ba": 33}}, {"branches": 9, "range_cm-1": [334, 463], "kinetic_energy_percent": {"O": 91}}, {"branches": 33, "range_cm-1": [507, 1168], "kinetic_energy_percent": {"O": 62, "B": 24, "P": 14}}, {"branches": 3, "range_cm-1": [1179, 1249], "kinetic_energy_percent": {"O": 54, "P": 42}}], "zero_point_energy_meV_per_atom": 98.3, "vibrational_free_energy_meV_per_atom": {"50 K": 98, "100 K": 96, "200 K": 88, "298 K": 74, "600 K": 1, "1000 K": -145}, "vibrational_entropy_J_per_K_mol_atoms": {"50 K": 1.5, "100 K": 4.8, "200 K": 11.1, "298 K": 16.4, "600 K": 29.3, "1000 K": 40.7}, "isochoric_heat_capacity_J_per_K_mol_atoms": {"50 K": 3.1, "100 K": 6.7, "200 K": 11.7, "298 K": 15.3, "600 K": 21.0, "1000 K": 23.3}, "isochoric_specific_heat_at_298_K_J_per_g_K": 0.472, "mean_on_site_force_constant_N_per_m": {"Ba": 101, "B": 479, "P": 1036, "O": 370}, "rms_displacement_along_one_axis_at_298_K_Å": {"Ba": 0.085, "B": 0.077, "P": 0.074, "O": 0.099}, "rms_displacement_along_one_axis_at_0_K_Å": {"Ba": 0.037, "B": 0.051, "P": 0.041, "O": 0.059}, "rms_displacement_by_axis_at_298_K_Å": {"Ba": {"c": 0.081, "perpendicular to c": 0.087}, "B": {"c": 0.07, "perpendicular to c": 0.081}, "P": {"c": 0.068, "perpendicular to c": 0.077}, "O": {"c": 0.091, "perpendicular to c": 0.103}}}, "structure": {"cell": {"a": 7.136, "c": 6.996}, "sites": [["Ba", "3a", 0.3939, 0, "1/3"], ["B", "3a", 0.9068, 0, "1/3"], ["P", "3b", 0.389, 0, "5/6"], ["O", "3b", 0.9596, 0, "5/6"], ["O", "6c", 0.1391, 0.3216, 0.0368], ["O", "6c", 0.1432, 0.5702, 0.2994]], "relaxed_in": "r²SCAN", "starting_structure": "a calculated one from the Materials Project"}, "ground_state": {"method": "r²SCAN", "program": "dft", "energy_above_hull_meV_per_atom": 0, "magnetic_order": "none"}, "notes_on_the_results": {"notes": ["The zone's boundary is listed only where a wave doubles the cell. The softest mode there has 51% of its kinetic energy on Ba and 35% on O, and moves the atoms mostly along c. O moves furthest."]}, "run_times": {"this_property": ["r²SCAN single point (24 atoms, 48 k-points): 22 s on 4 vCPUs (AMD EPYC).", "r²SCAN single point, 115 runs: from 8 s (24 atoms, 48 k-points) to 37 s (48 atoms, 24 k-points) on 16 vCPUs (AMD EPYC), summing to 38 min.", "r²SCAN DFPT permittivity and Born charges with their ground state (24 atoms, 48 k-points, further k-points of its own for the field's response): 16 s on 16 vCPUs (AMD EPYC).", "phonopy, phonon spectrum and thermal properties from given force constants (24 atoms): 7 s on 4 vCPUs (AMD EPYC).", "phonopy, phonon density of states from given force constants (24 atoms): 4 s on 4 vCPUs (AMD EPYC).", "phonopy, phonon dispersion from given force constants (24 atoms): 3 s on 4 vCPUs (AMD EPYC).", "Together these used 10 vCPU-hours."]}}